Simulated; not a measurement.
{"formula": "C10H8N2O4S", "space_group": "P-1", "property": "refractive index and optical absorption", "method": {"name": "r²SCAN+rVV10 by independent particles, moved to HSE06's gap, without excitons, local fields, phonons or spin–orbit coupling", "program": "dft", "known_error": "In our tests on three crystals of molecules or rare-gas atoms the refractive index was 6 to 9% too high, partly because their relaxed cells are denser than the measured ones."}, "notes": ["Local fields, which are strong in a molecule or a molecular ion, would lower the index most along its bonds, and can halve the birefringence, though they hardly changed a carbonate's.", "The onsets rest on HSE06's gap, which is too narrow in such crystals, and leave out excitons, which lower a real edge and so take back much of that error, or reverse it. In our two tests, that gap lay 0.3 and 0.4 eV above the measured edge of absorption.", "Coordinates of k are in the reciprocal axes of the conventional cell.", "The remaining notes are on the crystal's structure and ground state.", "In a crystal of molecules, the gap in r²SCAN+rVV10 was typically 35 to 45% narrower than by G₀W₀ in our tests."], "structure": {"cell": {"a": 6.981, "b": 8.152, "c": 9.946, "alpha": 111.55, "beta": 89.87, "gamma": 109.46}, "sites": [["C", "2i", 0.0195, 0.2485, 0.0685], ["C", "2i", 0.0521, 0.2875, 0.8034], ["C", "2i", 0.1073, 0.8666, 0.1883], ["C", "2i", 0.1228, 0.8835, 0.0562], ["C", "2i", 0.1743, 0.4008, 0.062], ["C", "2i", 0.1949, 0.4251, 0.9284], ["C", "2i", 0.2192, 0.4531, 0.6603], ["C", "2i", 0.2279, 0.4525, 0.5171], ["C", "2i", 0.3468, 0.5792, 0.9135], ["C", "2i", 0.3599, 0.5943, 0.7797], ["H", "2i", -0.0025, 0.7711, 0.8296], ["H", "2i", 0.0294, 0.7949, 0.419], ["H", "2i", 0.2146, 0.9679, 0.2848], ["H", "2i", 0.2458, 0.9988, 0.045], ["H", "2i", 0.2805, 0.505, 0.1582], ["H", "2i", 0.4533, 0.6883, 1.0085], ["H", "2i", 0.4738, 0.7106, 0.7634], ["H", "2i", 0.4855, 0.8148, 0.4312], ["O", "2i", 0.1533, 0.9444, 0.5803], ["O", "2i", 0.3339, 0.0345, 0.8209], ["O", "2i", 0.4597, 0.8721, 0.6016], ["O", "2i", 0.4857, 0.201, 0.6711], ["N", "2i", 0.0713, 0.3083, 0.6744], ["N", "2i", 0.2374, 0.4513, 0.4009], ["S", "2i", 0.349, 0.0007, 0.6691]], "relaxed_in": "r²SCAN+rVV10", "starting_structure": "a measured one from the Crystallography Open Database"}, "values": {"refractive_index_at_long_wavelengths": 1.87, "electronic_permittivity": 3.51, "refractive_index_at_589_nm": 1.98, "refractive_index_at_589_nm_by_polarisation": {"at 32° from a": 1.56, "at 61° from a": 1.95, "at 21° from c": 2.36}, "birefringence_at_long_wavelengths": 0.637, "birefringence_at_589_nm": 0.799, "abbe_number": 8.5, "onset_of_direct_absorption_at_1_per_μm_eV": 2.99, "onset_above_band_gap_eV": 0.13, "onset_of_direct_absorption_at_10_per_μm_eV": 3.23, "direct_absorption_at_589_nm_per_μm": 0, "efficiency_of_an_ideal_solar_cell_0.5_μm_thick_by_direct_absorption_percent": 4.5}, "ground_state": {"method": "r²SCAN+rVV10", "program": "dft", "energy_above_hull_meV_per_atom": 248, "magnetic_order": "none"}, "notes_on_the_results": {"notes": ["Every transition is moved up by 0.65 eV, which makes the least direct gap 2.95 eV, as in HSE06. The band gap in HSE06 is 2.86 eV, and without phonons nothing is absorbed between the two.", "The transition across r²SCAN+rVV10's least direct gap, at the zone-boundary point k = (0, 0, 0.5), is forbidden or nearly so: its Kane energy 2|p|²/m is under 0.01 eV. The first transition at that point whose mean Kane energy is 1 eV or more lies 0.46 eV higher.", "Some polarisation reaches 1 per μm at 2.97 eV, and at 3.35 eV all of them do, a spread of 0.39 eV. The first polarisation lies at 55° from a and the last at 31° from b, 89° apart.", "Up to 10 eV, the mean ε₂, smoothed by 0.1 eV, has 5 peaks, of which the lowest in energy and the most prominent are 3.7 at 3.8 eV, 3.5 at 4.8 eV, 2.8 at 5.5 eV and 1.7 at 9.0 eV.", "Sunlight (AM1.5G) offers 2.7 mA/cm² above the band gap of 2.86 eV, of which a film 500 nm thick on a mirror, with no reflection at its front, absorbs 1.9 by direct transitions. With only the radiative loss of a perfect absorber with that gap, a film's efficiency would be 4.5%."]}, "run_times": {"this_property": ["HSE06 single point with band energies (50 atoms, 24 k-points, bands at 5 k-points): 28 s on 32 vCPUs (Intel Xeon).", "r²SCAN+rVV10 single point with independent-particle optics (50 atoms, 48 k-points, 208 bands, k·p interpolation between the k-points): 39 s on 16 vCPUs (AMD EPYC).", "r²SCAN+rVV10 single point with independent-particle optics (50 atoms, 48 k-points, 1 k-point for the optics, 65 empty bands): 25 s on 16 vCPUs (AMD EPYC).", "Together these used 32 vCPU-minutes."]}}